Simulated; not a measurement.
{"formula": "Mg2Ga2Se5", "space_group": "P-3m1", "property": "Seebeck coefficient against doping and temperature", "of": {"carriers": "holes"}, "method": {"name": "Boltzmann equation at a constant relaxation time, on HSE06's bands with spin–orbit coupling, as our own script fitted them to its levels and r²SCAN's", "program": "The DFT code and BoltzTraP2 26.3.1", "known_error": "In our tests on 16 doped crystals with gaps under 1 eV in r²SCAN, it missed 66 measured coefficients by 20 μV/K in the median, and nine in ten by under 70. Our checks add no k-points between the lines that a note describes, so a value can occasionally be off by several times what they show, above all where many bands cross near an edge, as in a supercell."}, "notes": ["Each mass is that of one parabolic band with as many holes and the same conductivity or Seebeck coefficient.", "While one sign of carrier conducts, the coefficient depends on how the relaxation time changes with energy, and not on its length. The second set of values has scattering in proportion to the density of states, which in doped crystals missed measurements by more, nearly always falling short, and sometimes had the wrong sign.", "Doping only moves the Fermi level in the static crystal's bands, which is crude at 10²¹ per cm³. Phonon drag and polarons are left out, and whether the crystal can be so doped or so heated isn't calculated."], "caution": "Some of these results are doubtful; see the notes after them.", "structure": {"cell": {"a": 3.881, "c": 16.001}, "sites": [["Mg", "2d", "1/3", "2/3", 0.0995], ["Ga", "2d", "1/3", "2/3", 0.6696], ["Se", "1a", 0, 0, 0], ["Se", "2d", "1/3", "2/3", 0.3978], ["Se", "2d", "1/3", "2/3", 0.8137]], "relaxed_in": "r²SCAN+rVV10", "starting_structure": "a calculated one, made by putting other elements into a structure from the Materials Project or the Crystallography Open Database and relaxing it with the learned potential PET-OMat"}, "values": {"net_doping_per_cm3": [1e+18, 1e+19, 1e+20, 1e+21], "seebeck_coefficient_microvolt_per_K": {"300 K": [461, 264, 95, 62], "600 K": [577, 381, 206, 106], "900 K": [664, 470, 284, 140]}, "seebeck_coefficient_with_scattering_by_density_of_states_microvolt_per_K": {"300 K": [429, 230, 39, 35], "600 K": [507, 309, 124, 65], "900 K": [532, 377, 191, 85]}, "seebeck_coefficient_by_axis_microvolt_per_K": {"a": {"300 K": [461, 264, 95, 62], "600 K": [577, 381, 206, 106], "900 K": [664, 470, 284, 140]}, "c": {"300 K": [null, null, null, null], "600 K": [null, null, null, null], "900 K": [null, null, null, null]}}, "conductivity_over_relaxation_time_1e18_per_ohm_m_s": {"300 K": [0.031, 0.3, 2.2, 16], "600 K": [0.021, 0.21, 1.8, 16], "900 K": [0.018, 0.18, 1.7, 16]}, "conductivity_over_relaxation_time_by_axis_1e18_per_ohm_m_s": {"a": {"300 K": [0.047, 0.45, 3.2, 23], "600 K": [0.032, 0.31, 2.7, 24], "900 K": [0.027, 0.27, 2.6, 24]}, "c": {"300 K": [null, null, null, null], "600 K": [null, null, null, null], "900 K": [null, null, null, null]}}, "undoped_seebeck_coefficient_microvolt_per_K": {"600 K": -834, "900 K": -577}, "undoped_seebeck_coefficient_with_scattering_by_density_of_states_microvolt_per_K": {"600 K": -1044, "900 K": -701}, "undoped_seebeck_coefficient_by_axis_microvolt_per_K": {"a": {"600 K": -777, "900 K": -547}, "c": {"600 K": -1101, "900 K": -740}}, "undoped_conductivity_over_relaxation_time_1e18_per_ohm_m_s": {"600 K": 2.4e-05, "900 K": 0.0023}, "undoped_conductivity_over_relaxation_time_by_axis_1e18_per_ohm_m_s": {"a": {"600 K": 2.9e-05, "900 K": 0.003}, "c": {"600 K": 1.2e-05, "900 K": 0.0011}}, "undoped_carriers_of_each_sign_per_cm3": {"600 K": 130000000000000.0, "900 K": 1.4e+16}, "fermi_level_below_the_valence_band_top_eV": {"300 K": [-0.09, -0.03, 0.06, 0.26], "600 K": [-0.23, -0.11, 0.02, 0.25], "900 K": [-0.4, -0.22, -0.04, 0.23]}, "conductivity_mass_in_electron_masses": {"300 K": [0.91, 0.94, 1.3, 1.8], "600 K": [1.3, 1.4, 1.5, 1.8], "900 K": [1.6, 1.6, 1.6, 1.7]}, "seebeck_mass_in_electron_masses": {"300 K": [0.78, 0.76, 0.73, 2.1], "600 K": [0.95, 0.96, 1.1, 1.9], "900 K": [1.3, 1.3, 1.4, 1.8]}, "highest_power_factor_over_relaxation_time_1e10_W_per_m_K2_s": {"300 K": 5.9, "600 K": 18, "900 K": 32}, "doping_at_that_power_factor_per_cm3": {"300 K": 1e+21, "600 K": 1e+21, "900 K": 1e+21}, "seebeck_coefficient_at_that_power_factor_microvolt_per_K": {"300 K": 62, "600 K": 106, "900 K": 140}, "with_a_coefficient_of_at_least_100_microvolt_per_K": {"highest_power_factor_over_relaxation_time_1e10_W_per_m_K2_s": {"300 K": 2.5}, "doping_at_that_power_factor_per_cm3": {"300 K": 3e+19}, "seebeck_coefficient_at_that_power_factor_microvolt_per_K": {"300 K": 179}}, "gap_of_these_bands_eV": 1.24}, "ground_state": {"method": "r²SCAN+rVV10", "program": "dft", "energy_above_hull_meV_per_atom": 8, "magnetic_order": "none"}, "notes_on_the_results": {"notes": ["The bands are r²SCAN's, corrected by a fit to HSE06's own levels at 35 k-points. Near the edges the fit misses a point that is left out of it by about 2 meV, on average.", "The bands have a gap of 1.24 eV, against a gap of 0.83 eV in r²SCAN with spin–orbit coupling.", "The sums count the calculated bands' states within 1.2 eV of the band edges, with BoltzTraP2's limit on the Fermi function's argument (fd._FD_XMAX) set to 60. For the second set, our script finds the mean squared velocity at each energy in bins of 0.005 meV, on up to eight randomly shifted k-meshes.", "BoltzTraP2 interpolated the bands from 657 k-points that symmetry leaves distinct, and misses further points near the edges by about 1 meV. The crystal's lattice planes lie up to 16.0 Å apart, so each k-point near a band edge was put on a line of 16 across the zone, at right angles to those planes. As a check, the sums were repeated with lines of half as many, and with a Fourier series that is smoother from one line to the next, each time with other random shifts. That changes the given tables of Seebeck coefficients and conductivities by 4% or less, with a coefficient's size taken as at least 86 μV/K and at most 500. The values along an axis are null wherever it conducts under 2% as well as the best, since the fit's errors of a few meV can exceed the bands' own dispersion along it.", "At 900 K and light doping, the undoped crystal's own electrons and holes shrink the second set's values. Those values then hang on the gap.", "The undoped values hang on the gap, and the coefficient above all on the assumption that electrons and holes have the same relaxation time. At 600 and 900 K they hold only for a perfect crystal, since a real one's defects can outnumber so few carriers. At 300 K so few carriers cross the gap that they aren't given.", "The values without an axis are for grains of all orientations side by side. It can conduct under 5% as well along c as it does at best, so the coefficient there is of little use, and a few carriers of the other sign can set it.", "The highest power factor is sought among the dopings of 10¹⁷ to 10²¹ per cm³ that give the coefficient the carriers' own sign, and leave the Fermi level within 0.5 eV of the gap. At 300, 600 and 900 K it is still rising at one of those limits. At 300 K its coefficient is under 100 μV/K in size, so the carriers' own conduction of heat would leave a poor thermoelectric.", "The remaining notes are on the crystal's structure and ground state.", "At its size, the gap in r²SCAN+rVV10 is typically 20 to 40% too narrow, by our tests, and can be under half the real one."]}, "run_times": {"this_property": ["r²SCAN single point, 2 runs (9 atoms): 8 s (72 k-points) and 9 s (225 k-points) on 4 vCPUs (Intel Xeon).", "r²SCAN single point with band energies (9 atoms, 144 k-points, bands at 95 k-points): 5 s on 16 vCPUs (AMD EPYC).", "r²SCAN single point with band energies (9 atoms, 144 k-points, bands at 4 k-points): 7 s on 4 vCPUs (Intel Xeon 6975P-C).", "r²SCAN+SOC single point with band energies, 6 runs (9 atoms, 144 k-points): from 8 s (bands at 3 k-points) to 17 s (bands at 67 k-points) on 16 vCPUs (AMD EPYC), summing to 71 s.", "Gaussian-process model of a hybrid's correction to the bands, 3 runs: 1 s each on 4 vCPUs (AMD EPYC), summing to 3 s.", "HSE06+SOC single point with band energies, 2 runs (9 atoms, 25 k-points, light settings): 1.9 min (bands at 12 k-points) and 2.4 min (bands at 18 k-points) on 16 vCPUs (AMD EPYC).", "r²SCAN+SOC single point with band energies, 5 runs (9 atoms, 144 k-points): from 37 s to 71 s (both of those: bands at 114 k-points) on 16 vCPUs (Intel Xeon), summing to 4.5 min.", "BoltzTraP2, band interpolation and Boltzmann transport, 3 runs (9 atoms, 9 bands): from 44 s to 71 s (both of those: 657 irreducible k-points) on 4 vCPUs (Intel Xeon), summing to 2.8 min.", "Together these used 2.9 vCPU-hours."]}}